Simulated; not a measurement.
{"formula": "Pd8SnTe2", "space_group": "C2/m", "property": "optical response and colour of a metal", "method": {"name": "r²SCAN", "program": "dft", "known_error": "In our tests on 21 metals, its reflectance near 633 nm missed the measured one by 4 percentage points in the median, but by 19 to 28 in copper, TiN and AuAl₂, and in an earlier test by 38 in VN."}, "notes": ["The spectrum is that of independent particles, without local fields or spin–orbit coupling. The free electrons' damping isn't calculated, but taken as 0.1 eV. The transitions between bands are smeared by 0.1 eV, and their lifetimes, which would smooth peaks and dips, are left out.", "A reflectance is a flat surface's at normal incidence, and the colour is that of its mirror reflection in daylight. They and ε are means over polarisations. The film is free-standing and has that mean ε, and the sunlight is AM1.5G. The sphere is far smaller than the wavelength, and a value for a range is a mean over photon energy.", "The lowest plasmon is taken as the first energy at which ε₁ rises through zero with an ε₂ under 2, or under 5 if that zero is sharp. The strongest peak of energy loss can lie far higher. Over 8 eV ε₁ often grazes zero, so the plasmon can be many eV wide, and another zero could have counted. Its energy hasn't been tested against measurement."], "structure": {"cell": {"a": 15.283, "b": 4.114, "c": 6.348, "beta": 108.93}, "sites": [["Pd", "4i", 0.0852, 0, 0.4505], ["Pd", "4i", 0.1774, 0, 0.9321], ["Pd", "4i", 0.3604, 0, 0.7998], ["Pd", "4i", 0.4633, 0, 0.2556], ["Sn", "2a", 0, 0, 0], ["Te", "4i", 0.3069, 0, 0.3401]], "relaxed_in": "r²SCAN", "starting_structure": "a calculated one from the Alexandria database"}, "values": {"unscreened_plasma_energy_of_free_electrons_eV": 3.69, "least_unscreened_plasma_energy_over_polarisations_eV": 2.91, "polarisation_of_plasmon_and_onset": "in the direction in which the crystal conducts best", "lowest_plasmon_eV": 13.35, "interband_onset_eV": null, "reflectance_percent": {"450 nm": 53, "550 nm": 59, "633 nm": 63, "650 nm": 63}, "permittivity_at_633_nm": {"ε1": -8.3, "ε2": 19}, "interband_ε2": {"0.5 eV": 62, "0.75 eV": 47, "1 eV": 45, "1.25 eV": 43, "1.5 eV": 31, "2 eV": 18, "3 eV": 9.6, "5 eV": 5.7}, "plasmonic_quality_−ε1/ε2_at_633_nm": 0.44, "colour_CIELAB": {"L*": 81, "a*": 1, "b*": 5, "C*": 5}, "sunlight_absorbed_by_an_opaque_piece_percent": 37, "daylight_through_a_10_nm_film_percent": 27, "width_of_hyperbolic_range_eV": 0.0, "absorption_of_a_small_sphere_in_water_um2_per_um3": {"400 to 700 nm": 20, "700 to 1350 nm": 4.0}, "mean_interband_ε2_from_800_to_2500_nm": 44}, "ground_state": {"method": "r²SCAN", "program": "dft", "energy_above_hull_meV_per_atom": 15, "magnetic_order": "none"}, "notes_on_the_results": {"notes": ["The free electrons' plasma energy is 3.69 eV (4.4 at 33° from c, 3.6 along b and 2.9 at 14° from a). The plasmon is given for light polarised in the direction in which the crystal conducts best. That polarisation's ε₁ first rises through zero at 5.00 eV, but with an ε₂ of 5.8 that is too damped to count as a plasmon. The lowest zero that is sharp, or has little loss, is the plasmon at 13.35 eV.", "For light polarised in the direction in which the crystal conducts best, the ε₂ of the transitions between bands is already over 1 at 0.3 eV, the lowest energy that is looked at, so no onset is given. A clear window, in which it stays under 1 just above the plasmon, is looked for only where the plasmon lies under 5 eV.", "At 633 nm, by axis, ε is −14 + 19i nearly perpendicular to the ab plane, −5.8 + 18i along b and −5.6 + 20i at 4° from a. Depending on the polarisation, the reflectance runs from 59 to 69%, a contrast of 10 points.", "The absorption of a small sphere of it in water has no strong, clear peak between 0.5 and 5 eV, but rises to 66 μm² per μm³ by 5 eV. The sphere's plasmon needs ε₁ near −3.5 and a small ε₂.", "From 0.47 eV to 1.33 eV, ε₁ is negative for one polarisation and positive for another, and that is the widest of several such stretches. But to count as hyperbolic it has to be larger in size than ε₂ in both, and no such range is 0.05 eV wide. Within that stretch it comes nearest at 0.72 eV, where ε is −33 + 59i at 38° from c and 20 + 42i at 19° from a."]}, "run_times": {"this_property": ["r²SCAN single point with independent-particle optics (11 atoms, 405 k-points, 193 bands, k·p interpolation between the k-points): 61 s on 16 vCPUs (AMD EPYC)."]}}